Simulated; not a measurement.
{"subject": "Diffusion of one Y adatom on monolayer MoTe₂", "series": ["Adatoms on monolayer MoTe₂, in which the adatom changes", "Y adatoms on free-standing monolayers, in which the monolayer changes"], "substrate": "The cell has Mo₁₆Te₃₂ and one adatom, in 14.16 × 14.16 Å at 60°, and is 19.1 Å high. The sheet is free-standing, with no atom held, and its unstrained r²SCAN+rVV10 lattice constant is 3.540 Å. The clean slab was relaxed in each semilocal method, also from one random shake, which found nothing lower by over 0.02 eV.", "method": {"r²SCAN+rVV10": "Plane-wave PAW in the DFT code, with a cutoff of 450 eV (the middle of a smooth one), 2 × 2 k-points centred on Γ, Gaussian smearing of 0.01 eV extrapolated to zero, and a dipole correction. Spin is collinear, with a free moment. Each site and saddle is converged to 0.03 eV/Å on DFT's own forces, and each saddle's DFT curvature along its path is negative or nearly zero, unless a doubt says otherwise. Forces had an SCF tolerance of 1e-6 eV an atom, which is looser than the default. Each energy had the default, and the program's search for lower electronic states.", "rev-vdW-DF2": "Converged in the same way at its own lattice constant (-0.0%), with a cutoff of 420 eV. Its points began at r²SCAN+rVV10's, and it had no search of its own for other sites or paths.", "PBEsol": "Converged in the same way at its own lattice constant (-1.4%), with a cutoff of 420 eV. Its points began at r²SCAN+rVV10's, and it had no search of its own for other sites or paths.", "HSE06+D3(BJ)": "Single points on r²SCAN+rVV10's structures, at 420 eV, with the search for lower electronic states. D3 has its published weights, under which its coefficients can jump along a path, so the barriers are HSE06's without it. Only each route's highest saddle was repeated.", "search": "The learned potential PET-MAD-S v1.6.0, corrected to this case's 30 r²SCAN+rVV10 points, proposed the structures. From 8 unlike places it found 2 sites and traced 3 paths between sites. Exchange with the surface's atoms isn't covered. Every energy here is DFT's, but which sites a saddle joins, and the stability of each point in other directions, rest on that corrected potential.", "left_out": "The energies have no zero-point or thermal part, and no spin–orbit coupling. The cell is neutral, and the surface has no defects but those named."}, "known_errors": ["Against 87 measured barriers on flat faces, mostly of metals, r²SCAN+rVV10's median error is 26% (0.08 eV), more often too high than too low, which misses our mark of 20%. Between cases that share an adatom or a substrate and differ by over 0.1 eV, it has the right order in 169 of 186 pairs, with a mean error of 47% of the mean difference. The measurements have errors too, and those of different laboratories sometimes differ severalfold. Only 9 of them aren't on metals (Ge(001), Si(001), TiO2(110), graphene), and there the median error is 31% (0.09 eV), or 26% in PBEsol.", "Against 26 measured adsorption energies of metal atoms, nearly all on metals, r²SCAN+rVV10's median error is 26% (0.53 eV; always guessing the measured median gives 15%), and it binds too strongly in 21. That misses our mark of 10%.", "A harder search from other starts, begun on another potential, was made for 10 random cases of this sort. It changed 1 of 8 barriers by over 0.03 eV (+0.03 eV), and 1 more had a value in only one of the searches. Rearranged structures are only met by chance, and it met one over 0.1 eV below the usual search's lowest in none of those cases. In one its lowest site was 0.4 eV (15%) higher.", "In 5 random cases on sheets, a wider cell changed barriers by a mean of 0.01 eV (2% of their mean size) and at most 0.02 eV, and adsorption energies by a mean of 0.03 eV (1% of their mean size) and at most 0.08 eV. In 1 case the larger cell gave no barrier."], "meanings": "An adsorption energy is from the clean slab and the free atom, and is negative where the atom binds. A barrier for hopping is the highest saddle on the lowest route that was found from the adatom's lowest site to a copy of it, less that site's energy. A structure counts as rearranged, and not as a site, if an atom of the slab has left its place, or if the adatom lies over 2 Å below where it would touch the slab from above (by covalent radii).", "energies_eV": {"barrier for hopping, in the easiest direction": {"r²SCAN+rVV10": 0.399, "HSE06": 0.214}, "adsorption energy": {"r²SCAN+rVV10": -2.015, "HSE06+D3(BJ)": -2.117}}, "agreement_between_methods": ["The barrier for hopping spans 0.278 eV among these 4 methods, or 72% of their mean size.", "The adsorption energy spans 0.299 eV among these 4 methods, or 15% of their mean size.", "They agree on the sign of each energy that more than one of them gives."], "rates_per_second": {"about": "At 25, 100, 250 and 400 °C, for crossing one copy of that saddle from the site that its barrier counts from, by transition-state theory with no tunnelling or recrossing. Every method takes r²SCAN+rVV10's prefactors, which treat the adatom alone, on a held slab, as a quantum harmonic oscillator. The prefactors haven't been checked against measurements, and an error of 0.1 eV in a barrier changes a rate 49-fold at 25 °C and 5.6-fold at 400 °C.", "hopping, in the easiest direction": {"prefactor": "2.6e12, 2.6e12, 2.5e12, 2.5e12 (from vibrations of 2.7, 2.7 and 4.0 THz at the site, and 3.1 and 3.9 THz across the saddle)", "r²SCAN+rVV10": "4.6e5, 1.0e7, 3.7e8, 2.6e9", "rev-vdW-DF2": "1.0e5, 3.1e6, 1.5e8, 1.3e9", "PBEsol": "1.2e4, 5.8e5, 4.6e7, 5.3e8", "HSE06": "6.2e8, 3.3e9, 2.2e10, 6.4e10", "fastest_over_slowest": "5.0e4, 5.7e3, 4.8e2, 1.2e2"}}, "routes_in_r²SCAN+rVV10": {"barrier for hopping, in the easiest direction": "Routes of this height span the whole plane. On the corrected potential one of them has 2 moves, of 2.0 and 2.0 Å, and advances by (1.8, -3.1) Å."}, "sites_and_saddles_in_r²SCAN+rVV10": {"lowest site": {"place": "the site above Mo", "nearest_neighbours_A": "3 Te at 2.96", "height_over_the_clean_slab's_outermost_atom_A": 2.1, "most_displaced_atom_of_the_slab": "Te, by 0.06 Å", "adatom's_Bader_charge_e": 1.04, "adatom's_Hirshfeld_moment_muB": 1.35, "cell's_moment_muB": 3.0, "highest_filled_and_lowest_empty_level_at_the_sampled_k_points_from_the_vacuum_eV": {"r²SCAN+rVV10": [-3.68, -3.37], "HSE06+D3(BJ)": [-3.71, -3.24]}, "atoms_around_the_adatom_A": "Y 0.00 0.00 0.00; Te -1.82 1.05 -2.09; Te 1.82 1.05 -2.09; Te 0.00 -2.10 -2.09; Mo 0.00 0.00 -3.85; Te 0.00 4.10 -2.08; Te -3.55 -2.05 -2.08; Te 3.55 -2.05 -2.08"}, "saddle of the hop": {"energy_over_the_lowest_site_eV": 0.399, "place": "0.8 Å from a hexagon's centre", "nearest_neighbours_A": "2 Te at 2.94, 1 Te at 3.51", "height_over_the_clean_slab's_outermost_atom_A": 2.2, "most_displaced_atom_of_the_slab": "Mo, by 0.14 Å", "adatom's_Bader_charge_e": 1.01, "adatom's_Hirshfeld_moment_muB": 1.39, "cell's_moment_muB": 3.0, "highest_filled_and_lowest_empty_level_at_the_sampled_k_points_from_the_vacuum_eV": {"r²SCAN+rVV10": [-3.76, -3.37], "HSE06+D3(BJ)": [-3.89, -3.15]}, "adatom's_rough_share_of_the_motion_along_the_path": 0.94, "atoms_around_the_adatom_A": "Y 0.00 0.00 0.00; Te 0.72 1.71 -2.27; Te -1.12 -1.48 -2.28; Te 2.36 -1.36 -2.21; Te -2.86 1.65 -2.13; Mo -1.15 0.66 -3.97"}, "other site 1": {"energy_over_the_lowest_site_eV": 0.213, "place": "a hexagon's centre", "nearest_neighbours_A": "3 Te at 2.91", "height_over_the_clean_slab's_outermost_atom_A": 1.95, "most_displaced_atom_of_the_slab": "Mo, by 0.19 Å", "adatom's_Bader_charge_e": 1.27, "adatom's_Hirshfeld_moment_muB": 0.93, "cell's_moment_muB": 3.0, "highest_filled_and_lowest_empty_level_at_the_sampled_k_points_from_the_vacuum_eV": {"r²SCAN+rVV10": [-3.87, -3.3]}, "atoms_around_the_adatom_A": "Y 0.00 0.00 0.00; Te 1.80 -1.04 -2.03; Te -1.81 -1.04 -2.03; Te 0.00 2.08 -2.03; Mo 1.93 1.12 -3.74; Mo 0.00 -2.23 -3.74; Mo -1.94 1.11 -3.74"}}, "clean_surface": {"band_edges_on_a_Γ_centred_3x3_mesh_from_the_vacuum_eV": {"r²SCAN+rVV10": [-5.07, -3.9], "HSE06+D3(BJ)": [-5.21, -3.7]}, "the_same_at_the_k_points_of_the_adatom's_runs,_which_can_miss_the_edges": {"r²SCAN+rVV10": [-5.17, -3.78], "HSE06+D3(BJ)": [-5.31, -3.57]}}, "free_atom": {"moment_muB": {"r²SCAN+rVV10": 1.0, "rev-vdW-DF2": 1.0, "PBEsol": 1.0, "HSE06+D3(BJ)": 1.0}}, "run_times": ["r²SCAN+rVV10 scan of a sheet's lattice constant in the DFT code (3 atoms): 17 s on 8 vCPUs (AMD EPYC).", "r²SCAN+rVV10 relaxation of a clean slab (48 atoms): 219 s on 16 vCPUs (AMD EPYC).", "search for sites and paths on the learned potential PET-MAD-S v1.6.0 (49 atoms): 47 s on 8 vCPUs (AMD EPYC).", "r²SCAN+rVV10 single points that steer the search in the DFT code, 5 runs (49 atoms): 10 to 18 s each on one H100.", "search for sites and paths on the learned potential PET-MAD-S v1.6.0, corrected to the DFT points so far, 3 runs (49 atoms): 125 to 219 s each on 8 vCPUs (Intel Xeon).", "r²SCAN+rVV10 points that settle a minimum, and its search for lower states, in the DFT code, 2 runs (49 atoms): 39 to 62 s each on one H100.", "r²SCAN+rVV10 points that settle a saddle, and its search for lower states, in the DFT code, 2 runs (49 atoms): 62 to 71 s each on one H100.", "r²SCAN+rVV10 single point of a clean slab, with the search for lower states, in the DFT code (48 atoms): 441 s on 16 vCPUs (Intel Xeon).", "r²SCAN+rVV10 states of a free atom in the DFT code (1 atoms): 132 s on 8 vCPUs (Intel Xeon).", "r²SCAN+rVV10 single point of a clean slab, for its band edges, in the DFT code (48 atoms): 10 s on 32 vCPUs (Intel Xeon).", "r²SCAN+rVV10 single points for the adatom's vibrations in the DFT code, 2 runs (49 atoms): 25 to 29 s each on one H100.", "rev-vdW-DF2 scan of a sheet's lattice constant in the DFT code (3 atoms): 22 s on 8 vCPUs (AMD EPYC).", "rev-vdW-DF2 relaxation of a clean slab, 2 runs (48 atoms): 20 to 241 s each on 16 vCPUs (Intel Xeon 6975P-C, Intel Xeon Platinum 8488C).", "rev-vdW-DF2 single point of a clean slab, with the search for lower states, in the DFT code (48 atoms): 79 s on 16 vCPUs (AMD EPYC).", "rev-vdW-DF2 states of a free atom in the DFT code (1 atoms): 65 s on 8 vCPUs (Intel Xeon).", "rev-vdW-DF2 points that settle a minimum, and its search for lower states, in the DFT code, 2 runs (49 atoms): 46 to 53 s each on one H100.", "rev-vdW-DF2 points that settle a saddle, and its search for lower states, in the DFT code (49 atoms): 54 s on one H100.", "PBEsol scan of a sheet's lattice constant in the DFT code (3 atoms): 17 s on 8 vCPUs (AMD EPYC).", "PBEsol relaxation of a clean slab, 2 runs (48 atoms): 15 to 191 s each on 16 vCPUs (AMD EPYC, Intel Xeon).", "PBEsol single point of a clean slab, with the search for lower states, in the DFT code (48 atoms): 82 s on 16 vCPUs (Intel Xeon).", "PBEsol states of a free atom in the DFT code (1 atoms): 35 s on 8 vCPUs (Intel Xeon).", "PBEsol points that settle a minimum, and its search for lower states, in the DFT code, 2 runs (49 atoms): 32 to 33 s each on one H100.", "PBEsol points that settle a saddle, and its search for lower states, in the DFT code (49 atoms): 39 s on one H100.", "HSE06+D3(BJ) single point of a clean slab, with the search for lower states, in the DFT code (48 atoms): 46 s on one H100.", "HSE06+D3(BJ) states of a free atom in the DFT code (1 atoms): 163 s on 8 vCPUs (Intel Xeon).", "HSE06+D3(BJ) single point of a clean slab, for its band edges, in the DFT code (48 atoms): 9 s on one H100.", "HSE06+D3(BJ) single points, with the search for lower states, in the DFT code (49 atoms): 152 s on one H100."]}